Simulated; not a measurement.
{"formula": "InGa7O12", "space_group": "P-1", "property": "surface energy and band edges", "of": {"face": "(1 1 0)", "termination": "3 O, with InGa3O5 at 0.18 Å beneath it as cut"}, "method": {"name": "r²SCAN on a slab, with HSE06 for the band edges that are marked so", "program": "dft", "known_error": "In our tests on ten faces, ionisation energies were on average 0.4 eV off in HSE06 and 0.8 in r²SCAN, and up to 1.1 and 1.7 too low (MgO), and seven faces' affinities 0.3 and 0.4 eV off on average, and up to 0.9 and 1.2; the surface energy is untested."}, "notes": ["The cut breaks 8.3 Ga–O (2.02 to 2.05 Å) and 2.8 In–O (2.19 Å) bonds per nm², for the two new faces together.", "The slab is bare and stoichiometric. A learned potential (PET-OMat) chose its cut and starting positions, from which r²SCAN relaxed it, with its middle held. A reconstruction may have been missed.", "The remaining notes are on the crystal's structure and ground state.", "The gap in r²SCAN is typically 20 to 30% too narrow, by our tests."], "structure": {"cell": {"a": 7.648, "b": 7.747, "c": 8.508, "alpha": 72.23, "beta": 75.52, "gamma": 67.08}, "sites": [["In", "2i", 0.0227, 0.2895, 0.2882], ["Ga", "2i", 0.0923, 0.0959, 0.7071], ["Ga", "2i", 0.1645, 0.6662, 0.0469], ["Ga", "2i", 0.2274, 0.4593, 0.4589], ["Ga", "2i", 0.2801, 0.0402, 0.0355], ["Ga", "2i", 0.3498, 0.8414, 0.4509], ["Ga", "2i", 0.4175, 0.4071, 0.7948], ["Ga", "2i", 0.4774, 0.2107, 0.2099], ["O", "2i", 0.0352, 0.3173, 0.536], ["O", "2i", 0.0561, 0.2724, 0.0384], ["O", "2i", 0.1259, 0.8711, 0.1334], ["O", "2i", 0.1369, 0.8988, 0.6093], ["O", "2i", 0.2163, 0.4606, 0.6877], ["O", "2i", 0.2259, 0.4456, 0.2201], ["O", "2i", 0.3023, 0.0197, 0.8104], ["O", "2i", 0.3021, 0.0537, 0.2687], ["O", "2i", 0.3708, 0.6182, 0.8786], ["O", "2i", 0.3724, 0.6361, 0.3702], ["O", "2i", 0.4452, 0.2248, 0.4411], ["O", "2i", 0.4649, 0.1912, 0.973]], "relaxed_in": "r²SCAN", "starting_structure": "an ordered model of a disordered alloy, made by putting other elements into a structure from the Materials Project or the Crystallography Open Database and relaxing it with the learned potential PET-OMat", "slab": {"atoms": 120, "thickness_A": 18.1, "surface_cell": {"a": 8.51, "b": 8.51, "gamma": 86.9}}}, "values": {"surface_energy_J_per_m2": 0.61, "ionisation_energy_eV": 7.06, "electron_affinity_eV": 4.27, "ionisation_energy_hse06_eV": 7.85, "electron_affinity_hse06_eV": 3.91, "gap_at_face_eV": 2.79, "tensile_surface_stress_averaged_over_directions_N_per_m": 2.4, "outer_atoms_move_out_from_slab_middle_A": {"O": {"least": -0.11, "greatest": 0.0}}}, "ground_state": {"method": "r²SCAN", "program": "dft", "energy_above_hull_meV_per_atom": 7, "magnetic_order": "none"}, "run_times": {"this_property": ["The learned potential PET-OMat, first guess at the structure, which DFT may not use (40 atoms): 14 s on 4 vCPUs (AMD EPYC).", "The learned potential PET-OMat, screening and relaxations of candidate slabs, 4 runs: from 1.7 min (at most 128 atoms, 1 face) to 9.0 min (at most 128 atoms, 12 faces) on 16 vCPUs (Intel Xeon), summing to 19 min.", "r²SCAN relaxation in a fixed cell, 6 runs (cell with vacuum): from 24 s (80 atoms, 4 k-points, 4 steps) to 2.4 min (200 atoms, 6 k-points, 5 steps) on 16 vCPUs (AMD EPYC), summing to 6.1 min.", "r²SCAN single point, 12 runs: from 9 s (40 atoms, 36 k-points) to 1.8 min (200 atoms, 6 k-points, cell with vacuum) on 16 vCPUs, summing to 6.7 min.", "r²SCAN single point with band energies, 4 runs: from 9 s (40 atoms, 3×3×3 k-mesh, bands at 1 k-point) to 3.3 min (200 atoms, 6 k-points, bands at 17 k-points, cell with vacuum) on 16 vCPUs (AMD EPYC), summing to 6.5 min.", "HSE06 single point (40 atoms, 3×3×3 k-mesh): 29 s on 32 vCPUs (AMD EPYC).", "HSE06 single point, 3 runs (cell with vacuum): from 20 min (80 atoms, 4 k-points) to 63 min (120 atoms, 2 k-points) on 32 vCPUs (AMD EPYC), summing to 1.7 h.", "Together these used 66 vCPU-hours.", "These runs were for 3 cuts of its faces together."]}}